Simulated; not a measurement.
{"formula": "Ba2RuCuGa6", "space_group": "R-3m", "property": "optical response and colour of a metal", "method": {"name": "r²SCAN", "program": "dft", "known_error": "In our tests on 21 metals, its reflectance near 633 nm missed the measured one by 4 percentage points in the median, but by 19 to 28 in copper, TiN and AuAl₂, and in an earlier test by 38 in VN."}, "notes": ["The spectrum is that of independent particles, without local fields or spin–orbit coupling. The free electrons' damping isn't calculated, but taken as 0.1 eV. The transitions between bands are smeared by 0.1 eV, and their lifetimes, which would smooth peaks and dips, are left out.", "A reflectance is a flat surface's at normal incidence, and the colour is that of its mirror reflection in daylight. They and ε are means over polarisations. The film is free-standing and has that mean ε, and the sunlight is AM1.5G. The sphere is far smaller than the wavelength, and a value for a range is a mean over photon energy. The dip is the lowest clear local minimum from 390 to 750 nm, and its place is only rough.", "The lowest plasmon is taken as the first energy at which ε₁ rises through zero with an ε₂ under 2, or under 5 if that zero is sharp. The strongest peak of energy loss can lie far higher. Over 8 eV ε₁ often grazes zero, so the plasmon can be many eV wide, and another zero could have counted. Its energy hasn't been tested against measurement."], "structure": {"cell": {"a": 6.598, "c": 17.478}, "sites": [["Ba", "6c", 0, 0, 0.2101], ["Ru", "3a", 0, 0, 0], ["Cu", "3b", 0, 0, 0.5], ["Ga", "18h", 0.1358, 0.8642, 0.6121]], "relaxed_in": "r²SCAN", "starting_structure": "a calculated one from the Alexandria database"}, "values": {"unscreened_plasma_energy_of_free_electrons_eV": 2.68, "least_unscreened_plasma_energy_over_polarisations_eV": 2.44, "polarisation_of_plasmon_and_onset": "across c", "lowest_plasmon_eV": 12.0, "interband_onset_eV": null, "reflectance_percent": {"450 nm": 54, "550 nm": 57, "633 nm": 52, "650 nm": 52}, "permittivity_at_633_nm": {"ε1": 3.5, "ε2": 19}, "dip_in_reflectance": {"wavelength_nm": 660, "reflectance_percent": 52}, "interband_ε2": {"0.5 eV": 72, "0.75 eV": 60, "1 eV": 34, "1.25 eV": 24, "1.5 eV": 18, "2 eV": 20, "3 eV": 14, "5 eV": 5.9}, "colour_CIELAB": {"L*": 79, "a*": -2, "b*": 2, "C*": 2}, "sunlight_absorbed_by_an_opaque_piece_percent": 42, "daylight_through_a_10_nm_film_percent": 23, "width_of_hyperbolic_range_eV": 0.0, "absorption_of_a_small_sphere_in_water_um2_per_um3": {"400 to 700 nm": 16, "700 to 1350 nm": 5.9}, "mean_interband_ε2_from_800_to_2500_nm": 40}, "ground_state": {"method": "r²SCAN", "program": "dft", "energy_above_hull_meV_per_atom": 83, "magnetic_order": "none"}, "notes_on_the_results": {"notes": ["The free electrons' plasma energy is 2.68 eV (2.8 across c and 2.4 along c). The plasmon is given for light polarised across c, where the crystal conducts best. That polarisation's ε₁ first rises through zero at 0.45 eV, but with an ε₂ of 66 that is too damped to count as a plasmon. The lowest zero that is sharp, or has little loss, is the plasmon at 12.00 eV.", "For light polarised across c, the ε₂ of the transitions between bands is already over 1 at 0.3 eV, the lowest energy that is looked at, so no onset is given. A clear window, in which it stays under 1 just above the plasmon, is looked for only where the plasmon lies under 5 eV.", "At 633 nm, by axis, ε is 7.3 + 21i across c and −4.1 + 15i along c. Depending on the polarisation, it reflects 50% across c and 55% along c, a contrast of 5 points.", "The absorption of a small sphere of it in water has no strong, clear peak between 0.5 and 5 eV, but rises to 90 μm² per μm³ by 5 eV. The sphere's plasmon needs ε₁ near −3.5 and a small ε₂.", "From 1.30 eV to 2.27 eV, ε₁ is negative for one polarisation and positive for another, and that is the widest of several such stretches. But to count as hyperbolic it has to be larger in size than ε₂ in both, and no such range is 0.05 eV wide. Within that stretch it comes nearest at 1.56 eV, where ε is 6.7 + 19i across c and −7.8 + 17i along c.", "The remaining notes are on the crystal's structure and ground state.", "The crystal's relaxation began in space group C2/m with 10 atoms in the primitive cell, and ended within 0.03 Å of the higher symmetry of space group R-3m."]}, "run_times": {"this_property": ["r²SCAN single point with independent-particle optics (10 atoms, 294 k-points, 145 bands, k·p interpolation between the k-points): 66 s on 16 vCPUs (AMD EPYC)."]}}